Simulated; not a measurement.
{"formula": "NiFe2Se4", "space_group": "C2/m", "property": "phonon-limited electrical resistivity", "method": {"name": "An attempt at harmonic phonons and their coupling to the electrons by linear response in r²SCAN, without spin–orbit coupling", "program": "dft", "known_error": "In our tests, several metals that have been made had an imaginary phonon in PBEsol, and of the 48 that didn't, three had one in r²SCAN."}, "notes": ["The run wasn't on the structure given, but on the one to which it relaxes again in r²SCAN without moments.", "The remaining notes are on the crystal's structure and ground state.", "A non-collinear magnetic order, of which none was calculated, may be lower.", "Without a U, r²SCAN can turn an insulating sulfide or selenide with moments into a metal, as r²SCAN did GaV₄S₈ in our tests, though most such metals had no gap in HSE06 either.", "r²SCAN can give a metal moments that are too large, or that the real one lacks, and can choose the wrong order."], "caution": "The crystal's structure or ground state is in some doubt; see the notes after the results.", "structure": {"cell": {"a": 12.761, "b": 3.584, "c": 6.346, "beta": 118.26}, "sites": [["Ni", "2a", 0, 0, 0], ["Fe", "4i", 0.2533, 0, 0.297], ["Se", "4i", 0.1098, 0, 0.4426], ["Se", "4i", 0.3659, 0, 0.0215]], "relaxed_in": "r²SCAN", "starting_structure": "a calculated one from the Materials Cloud three-dimensional crystals database, as copied in the data set Massive Atomic Diversity"}, "values": {"resistivity_300K_microohm_cm": null}, "ground_state": {"method": "r²SCAN", "program": "dft", "energy_above_hull_meV_per_atom": 100, "magnetic_order": "antiferromagnetic"}, "notes_on_the_results": {"notes": ["No value is given. The ground state has moments, which a run in PBEsol didn't keep, and this calculation is of the crystal without them.", "In r²SCAN it has an imaginary harmonic phonon, of 8.3i meV at q = (0.5, 0, −0.5) in the reciprocal axes of the cell that is given. The crystal may distort, or be held by its atoms' own motion, or the functional may be wrong. In that phonon, Fe has 66% of the atoms' mean square displacement and Se 34%. That displacement is 100% along b. Of the mean square motion between Fe and its nearest neighbours (Se), 14% is along the bonds and the rest across them.", "The remaining notes are on the crystal's structure and ground state.", "Another structure of this formula, one from the Materials Project in space group Cm, lies 16 meV per atom below the crystal.", "Against the structure on which the magnetic orders were first compared, the lowest one's relaxation strains the crystal by up to 2.0% and shifts atoms by up to 0.07 Å."]}, "run_times": {"this_property": ["r²SCAN single point, 2 runs (7 atoms): 8 s (64 k-points) and 30 s (784 k-points) on 4 vCPUs (AMD EPYC).", "r²SCAN relaxation, 2 runs (7 atoms): 16 s (384 k-points, 7 steps) and 20 s (288 k-points, 9 steps) on 16 vCPUs (AMD EPYC).", "r²SCAN DFPT electron–phonon coupling with its ground state, Boltzmann resistivity and Eliashberg equations, stopped early after an imaginary phonon (7 atoms, 432 k-points, 16-point q-mesh): 3.1 min on 60 vCPUs (Intel Xeon).", "Together these used 3.3 vCPU-hours."]}}